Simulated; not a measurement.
{"formula": "SrCuScTe2Se", "space_group": "Cmcm", "property": "effective masses", "method": {"name": "r²SCAN+rVV10 without spin–orbit coupling or phonons, as the bare bands' conductivity masses, averaged over each edge's carriers at 300 K", "program": "The DFT code and BoltzTraP2 26.3.1", "known_error": "In our tests against HSE06 with spin–orbit coupling, r²SCAN's mean masses were 8% off for the electrons of 12 semiconductors and 13% off for the holes of nine, which were mostly too light."}, "notes": ["A carrier's mass is the harmonic mean over directions.", "The distance to the next band is the least at one k-point, among the states within 0.1 eV of the edge.", "Spin–orbit coupling on its heavy atoms can change the masses markedly.", "Coordinates of k are in the reciprocal axes of the conventional cell.", "The remaining notes are on the crystal's structure and ground state.", "r²SCAN+rVV10 puts Cu's and Ag's filled d levels too high, so such a compound's gap is typically 0.6 to 1.1 eV too narrow, and can close.", "With spin–orbit coupling a gap in r²SCAN+rVV10 is usually too narrow, so it needn't be nearer the real one than the gap without."], "values": {"electron_mass_mₑ": 0.57, "electron_masses_by_direction_mₑ": {"along a": 0.34, "along b": 0.73, "along c": 1.0}, "electron_density_of_states_mass_mₑ": 0.61, "effective_density_of_conduction_states_at_300_K_per_cm3": 1.2e+19, "conduction_bottom_at": "zone-boundary point k = (0, 1, 0)", "distance_to_the_next_conduction_band_eV": 0.27, "hole_mass_mₑ": 0.42, "hole_masses_by_direction_mₑ": {"along a": 0.21, "along b": 0.67, "along c": 1.2}, "hole_density_of_states_mass_mₑ": 0.52, "effective_density_of_valence_states_at_300_K_per_cm3": 9.3e+18, "valence_top_at": "Γ", "distance_to_the_next_valence_band_eV": 0.07}, "structure": {"cell": {"a": 4.16, "b": 14.126, "c": 10.426}, "sites": [["Sr", "4c", 0, 0.2655, 0.25], ["Cu", "4c", 0, 0.5246, 0.25], ["Sc", "4a", 0, 0, 0], ["Te", "8f", 0, 0.3602, 0.5564], ["Se", "4c", 0, 0.9318, 0.25]], "relaxed_in": "r²SCAN+rVV10", "starting_structure": "a calculated one from the Open Quantum Materials Database"}, "ground_state": {"method": "r²SCAN+rVV10", "program": "dft", "energy_above_hull_meV_per_atom": 16, "magnetic_order": "none"}, "run_times": {"this_property": ["r²SCAN+rVV10 single point with band energies, 6 runs (12 atoms, 96 k-points): from 15 s (bands at 42 k-points) to 37 s (bands at 320 k-points) on 16 vCPUs (AMD EPYC), summing to 2.3 min.", "BoltzTraP2, band interpolation and Boltzmann transport (12 atoms, 6 bands, 529 irreducible k-points): 12 s on 4 vCPUs (Intel Xeon).", "Together these used 37 vCPU-minutes."]}}